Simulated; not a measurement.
{"formula": "Rb2HCl", "space_group": "R-3m", "property": "band gap", "method": {"name": "HSE06, without phonons or spin–orbit coupling, but for the values that name the coupling", "program": "dft"}, "notes": ["HSE06's band edges were sought on its k-mesh, at points where the ground state's bands lie at or near their edges, and where its own levels pointed to a narrower gap. So a place that symmetry doesn't fix is usually taken from those bands, and is only rough.", "Coordinates of k are in the reciprocal axes of the conventional cell."], "values": {"band_gap_eV": 4.52, "gap_type": "indirect", "valence_top_at": "near k = (0.33, 0.35, 0.19)", "conduction_bottom_at": "zone-boundary point k = (0, 0, 1.5)", "least_direct_gap_eV": 4.91, "least_direct_gap_at": "zone-boundary point k = (0, 0, 1.5)", "band_gap_with_spin_orbit_eV": 4.52}, "structure": {"cell": {"a": 4.425, "c": 21.858}, "sites": [["Rb", "6c", 0, 0, 0.2578], ["H", "3a", 0, 0, 0], ["Cl", "3b", 0, 0, 0.5]], "relaxed_in": "r²SCAN+rVV10", "starting_structure": "a calculated one from the Alexandria database"}, "ground_state": {"method": "r²SCAN+rVV10", "program": "dft", "energy_above_hull_meV_per_atom": 12, "band_gap_eV": 3.83, "magnetic_order": "none"}, "notes_on_the_results": {"notes": ["Spin–orbit coupling doesn't change the gap in r²SCAN on this structure, and so is taken not to change HSE06's."], "on_the_method": {"known_error": "In our tests on ten ionic halides to which it gave 4 to 6 eV, HSE06 was 1.1 to 2.6 eV narrower than the measured band gap."}}, "run_times": {"this_property": ["HSE06 single point with band energies (4 atoms, 49 k-points, bands at 5 k-points): 7 s on 16 vCPUs (Intel Xeon).", "r²SCAN single point, 2 runs (4 atoms): 5 s (108 k-points) and 7 s (338 k-points) on 4 vCPUs (Intel Xeon).", "r²SCAN single point with band energies, 3 runs (4 atoms, 108 k-points): from 4 s (bands at 7 k-points) to 7 s (bands at 69 k-points) on 4 vCPUs (Intel Xeon), summing to 17 s.", "r²SCAN+SOC single point with band energies (4 atoms, 108 k-points, with a search for the band edges over many further k-points): 4 s on 16 vCPUs (Intel Xeon).", "Together these used 4.9 vCPU-minutes.", "Of these, the runs added for a study of the band edges with spin–orbit coupling (methods run: r²SCAN, r²SCAN+SOC) used 3.0 vCPU-minutes.", "A calculation may also rest on runs that weren't added for it."]}}